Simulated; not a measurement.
{"formula": "Sc2Co3Ni", "space_group": "P6_3/mmc", "property": "magnetic ground state among collinear orders", "method": {"name": "r²SCAN", "program": "dft", "known_error": "On metals of V to Ni other than oxides and halides in our tests, it told rightly whether a magnet has a net moment or is an antiferromagnet in 82 of 96, made strong magnets' net moments 14% too large on average, and gave moments to 13 of 22 that have no magnetic order. Its competing phases and elements may have used any of our builds. Put on one zero, their energies agreed within 0.13 meV per atom in nine of ten, but about one magnetic run in fifty ended in another state."}, "notes": ["The moments are spins alone, and a site's is that within a sphere whose radius is about 0.4 of its atom's shortest bond.", "Moments that are too large can reverse the polarisation's sign, as they do in iron.", "r²SCAN puts the magnetic metals Cr, Fe and Co too low in energy beside many of their compounds, so one that has been made can seem unstable, most of all where that element is among its competing phases.", "In our tests r²SCAN made most magnetic metals' net moments too large, a few by over half. A weak moment can be several times too large, and even a large one may not be real."], "caution": "Some of these results are doubtful; see the notes after them.", "values": {"magnetic_order": "ferromagnetic", "kind_of_order_is_decided_in_this_method": true, "net_moment_μB_per_formula_unit": 3.42, "magnetisation_T": 0.49, "site_moments_μB": {"Sc": -0.33, "Co": 1.58, "Ni": 0.23}, "spin_polarisation_at_fermi_level_percent": -37, "list_of_orders": [{"order": "parallel spins", "energy_meV_per_magnetic_atom": 0}, {"order": "spins opposed in none of the Co–Co pairs at 2.38 Å, none at 2.41 Å and half at 4.38 Å", "energy_meV_per_magnetic_atom": 14.0}, {"order": "spins opposed in none of the Co–Co pairs at 2.38 Å, none at 2.41 Å and all at 4.38 Å", "energy_meV_per_magnetic_atom": 27}, {"order": "spins opposed in none of the Co–Co pairs at 2.38 Å, 2/3 at 2.41 Å and 1/3 at 4.38 Å", "energy_meV_per_magnetic_atom": 134}]}, "structure": {"cell": {"a": 4.781, "c": 8.302}, "sites": [["Sc", "4f", "1/3", "2/3", 0.0694], ["Co", "6h", 0.8323, 0.6646, 0.25], ["Ni", "2a", 0, 0, 0]], "relaxed_in": "r²SCAN", "starting_structure": "a calculated one from the Alexandria database"}, "ground_state": {"method": "r²SCAN", "program": "dft", "energy_above_hull_meV_per_atom": 6}, "notes_on_the_results": {"notes": ["By their coarse meshes of k-points, the list's energies can be several meV off.", "The polarisation is averaged over about 0.1 eV, and is negative since it favours the minority spin.", "The crystal lies 6 meV per atom above another structure of this formula, one from Alexandria in space group R-3m.", "The opposed moments on Sc are too small to count in the order's name, and over 0.5 μB they would make it ferrimagnetic.", "This is the lowest state found from 11 collinear starts. The list's distances and energies, per Co, are from rougher runs with fewer k-points, on the structure relaxed from parallel spins. With the two compared states relaxed and with the full k-points, the best other state lies 13.5 meV per Co higher. The list leaves out further states, from +145 up."]}}